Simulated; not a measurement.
{"formula": "NaMnCl3", "space_group": "R-3", "property": "lattice thermal conductivity", "of": {"temperature_K": 600}, "method": {"name": "the phonons' Boltzmann equation with three-phonon, four-phonon and isotope scattering but none by spins, and wave-like tunnelling between branches, on forces from r²SCAN+U", "program": "The DFT code, phono3py 4.13 and FourPhonon 1.3, with our own scripts for the force constants", "known_error": "In our tests near 300 K, some in PBEsol, crystals that were too anharmonic for this method or had imaginary modes came out at 0.3 to 4 times the measured value."}, "notes": ["The forces are those of the antiferromagnetic state that was calculated, at 0 K. Heat that the spins carry is left out, and so is their scattering of phonons. That scattering would lower the lattice's part, above all where the spins are disordered. In our test at 300 K, MnF₂, MnO and MnTe, and NiO and Fe₂O₃ with a U, came out at 0.7 to 1.4 times their measured conductivities, but Cr₂O₃ at 3.4 times.", "Wavevectors q are in the reciprocal axes of the conventional cell.", "The remaining notes are on the crystal's structure and ground state.", "In our tests on five chlorides and bromides, the gap in r²SCAN with a U was up to 1.5 eV too narrow.", "r²SCAN+U can choose the wrong magnetic order, or give one to a crystal that really has none."], "caution": "Some of these results are doubtful; see the notes after them.", "values": {"conductivity_W_per_m_K": null}, "structure": {"cell": {"a": 6.601, "c": 18.607}, "sites": [["Na", "6c", 0, 0, 0.1471], ["Mn", "6c", 0, 0, 0.3405], ["Cl", "18f", 0.0111, 0.3707, 0.9222]], "relaxed_in": "r²SCAN+U (U = 1.7 eV on Mn)", "starting_structure": "a measured one from the Crystallography Open Database"}, "ground_state": {"method": "r²SCAN+U", "program": "dft", "energy_above_hull_meV_per_atom": 5, "magnetic_order": "antiferromagnetic", "kind_of_order_is_decided_in_this_method": false}, "notes_on_the_results": {"notes": ["The conductivity isn't settled, since in displacements as large as thermal motion's at 600 K the cubic forces are 38.4% of the harmonic ones, and we trust force constants of the lattice at rest only up to 30%. The fitted force constants give no imaginary phonon.", "Its phonons' widths are on average 13.2% of their frequencies, where we trust this perturbation theory only up to 8%. The solution itself came to 0.82 W/(m K), as a mean over directions. That and the figures below may be far off, and count as no values. In our tests, crystals that were too anharmonic mostly came out at 0.4 to 0.9 times their measured conductivities, but CuI at 4 times. The force constants were fitted to the forces in 70 randomly displaced supercells, with Born charges found by perturbation theory with PBEsol+U, on the crystal as relaxed in that, with a U of 3.9 eV on Mn.", "By direction, the solution came to 0.88 W/(m K) in the plane of a and b, and 0.70 along c.", "The heat capacity is 1.75 MJ/(m³ K). In displacements as large as classical thermal motion's, the cubic forces are 38% of the harmonic ones. The strongest bonds set that figure, which says little of a loosely held atom. Over all the modes, most of which carry little heat, the phonons' widths are on average 13.2% of their frequencies. Four-phonon collisions make 19% of the scattering of those that carry the heat.", "Half of the heat is carried by phonons below 42 cm⁻¹, and nine tenths below 122, in a spectrum that reaches 275. Half is carried by free paths of over 5.1 nm, in modes that hold 1.0% of the heat capacity. Half is carried by phonons that are faster than 2.0 km/s, and half by those that live longer than 2.3 ps. These medians follow whichever modes still carry the heat, so more scattering can raise them.", "By frequency, in steps of 20 cm⁻¹ from zero, the shares of the heat are 15, 32, 24, 8, 4, 6, 3, 2 and 2%, with 3% above 180. By branch, counted from the lowest at each wavevector, the first 6 carry 25, 26, 26, 3, 2 and 2%, and the other 24 together 17%.", "These are the 8 modes with the largest shares of the heat on this mesh of 1,089 wavevectors, each with its number of equivalent wavevectors, its frequency, speed and lifetime, and their joint share: branch 3 at q = (1/11, 0, 0), ×6, 24 cm⁻¹, 4.4 km/s, 11 ps, 7.2%; branch 1 at q = (1/11, 0, 0), ×6, 11 cm⁻¹, 2.0 km/s, 23 ps, 3.1%; branch 2 at q = (1/11, 0, 0), ×6, 13 cm⁻¹, 2.5 km/s, 13 ps, 2.8%; branch 2 at q = (0, 1/11, 1/3), ×6, 18 cm⁻¹, 2.3 km/s, 14 ps, 2.5%; branch 3 at q = (0, 0, 1/3), ×2, 24 cm⁻¹, 3.9 km/s, 11 ps, 2.5%; branch 1 at q = (0, 1/11, 1/3), ×6, 17 cm⁻¹, 2.2 km/s, 14 ps, 2.2%; branch 1 at q = (1/11, 0, 1/3), ×6, 17 cm⁻¹, 2.2 km/s, 11 ps, 1.8%; branch 3 at q = (1/11, 0, 1/3), ×6, 33 cm⁻¹, 4.0 km/s, 3.2 ps, 1.8%. The modes nearest Γ also stand for the longer waves that the mesh misses, so their shares, and those of the lowest frequencies, depend on the mesh. The four-phonon rates are sampled at random, so the lifetime and share of a mode that is scattered mostly that way can be far off.", "It would be 14% higher without four-phonon scattering, the same with one isotope of each element, and the same by relaxation times. Tunnelling between modes gives 43% of it, or 0.35 W/(m K), which is left out of the shares of the heat above. Our own correction for the longest sound waves, which phono3py's mesh samples poorly, gives 7% of the conductivity. In grains of 100 nm, whose walls scatter every phonon, it is 0.77 W/(m K), or 94% as much. That includes 0.35 W/(m K) of tunnelling, which was calculated again with the walls' scattering added to the modes' widths. Of the heat in those grains, tunnelling aside, half is carried below 45 cm⁻¹ and nine tenths below 128, and the lowest three branches carry 73%. With tunnelling, the conductivity within such a grain is 0.82 W/(m K) along a, 0.82 along b and 0.65 along c. Tunnelling isn't calculated again for the mean values without four-phonon scattering and with one isotope of each element, but is held at 0.35 W/(m K).", "By the fitted force constants, the lowest optical mode at Γ is 88 cm⁻¹, with 43% of its kinetic energy on Cl, 39% on Mn and 18% on Na; and the lowest mode of the waves that double the cell, at q = (1/2, 0, 1/2), is 46 cm⁻¹, moving the atoms mostly perpendicular to c, with 66% of its kinetic energy on Cl and 25% on Mn. A mode can be low because its atoms are heavy, so these shares needn't show which atom is held most loosely.", "At 600 K its phonons are strongly damped. Heat then also shifts their frequencies, which is left out, and can change the value by a third or more.", "A separate calculation of its harmonic spectrum, by frozen waves, found no imaginary mode at its own wavevectors.", "The remaining notes are on the crystal's structure and ground state.", "The magnetic order is undecided, since the lowest states are too close to rank with confidence."]}, "run_times": {"this_property": ["Drawing of randomly displaced supercells: 2 s on 4 vCPUs (AMD EPYC).", "r²SCAN+U single point, 55 runs (spin-polarised): from 17 s (60 atoms, 2 k-points) to 3.6 min (80 atoms, 4 k-points) on 4 vCPUs, summing to 70 min.", "r²SCAN+U single point, 12 runs (spin-polarised): from 7 s (60 atoms, 2 k-points) to 37 s (100 atoms, 2 k-points) on 16 vCPUs, summing to 4.2 min.", "r²SCAN+U single point, 7 runs (spin-polarised): from 3 s (100 atoms, 2 k-points) to 4 s (80 atoms, 4 k-points) on one H100 GPU, summing to 24 s.", "PBEsol+U single point, 2 runs (20 atoms, spin-polarised): 8 s (25 k-points) and 27 s (98 k-points) on 4 vCPUs.", "PBEsol+U relaxation (20 atoms, 25 k-points, spin-polarised, 5 steps): 16 s on 4 vCPUs (Intel Xeon 6975P-C).", "PBEsol+U single point with band energies, 3 runs (20 atoms, 98 k-points, spin-polarised): from 22 s (bands at 15 k-points) to 67 s (bands at 51 k-points) on 4 vCPUs (Intel Xeon), summing to 2.3 min.", "PBEsol+U DFPT permittivity and Born charges with their ground state (20 atoms, 25 k-points, 96-point k-mesh for the field's response in a reduced basis, spin-polarised): 2.5 min on 16 vCPUs (AMD EPYC).", "phono3py and FourPhonon, phonon Boltzmann transport with three-phonon scattering and randomly sampled four-phonon processes, after a fit of force constants to given forces (10 atoms, 1,089 three-phonon q-points): 4.3 min on 16 vCPUs (AMD EPYC).", "Together these used 7.8 vCPU-hours and 24 s of an H100."]}}